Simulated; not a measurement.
{"formula": "Sc5RhAl4", "space_group": "P4/mmm", "property": "orbital make-up of the electronic states", "method": {"name": "r²SCAN, with Löwdin's projections of the states", "program": "our DFT code", "known_error": "In our tests on 61 crystals, our DFT code and VASP agreed within 0.05 eV on a centre and 1 point on a share nine times in ten, but another choice of orbitals often changes a share by 10 to 60% of itself, and typically moves a centre by 0.1 eV, or by 0.3 for an early metal's d and 0.7 for a metal's p."}, "notes": ["Our DFT code projects the states on free atoms' orbitals, made orthogonal by Löwdin's method, and our own script averages over energy, so counts and shares are approximate.", "A shell's centre is the mean energy of the middle 80% of its filled states, over all its element's atoms, and its marks are the means around their 10% and 90% points. Its count includes its share of the bonds, so a formally empty shell has one too.", "Energies are from the Fermi level, and states are counted down to −12 eV, or −17 for Sc 3d and Al 3p. A shell may have gaps between its marks, so its centre is a mean and needn't be a level. Weight in a distant band can pull a mark far out, and the centre too.", "Densities of states are of both spins, and are converged to about 5%, except beside narrow peaks and in dips. Those at the Fermi level are averaged over about 0.1 eV, so beside a steep edge they take in its tail.", "The rest of the states lies in shells that aren't named, such as most elements' outer s, or in no orbital, as between the atoms. Most metals' empty p shells aren't projected on, so their neighbours' counts and shares take in part of that weight.", "The d shell of Sc is wide enough to take in part of the neighbours' states, so its weight in the filled states and at the Fermi level can be too high."], "values": {"filled_shells": {"Sc 3d": {"electrons_per_atom": 1.9, "centre_eV": -2.01, "lower_mark_eV": -4.7, "upper_mark_eV": -0.4}, "Rh 4d": {"electrons_per_atom": 8.4, "centre_eV": -2.85, "lower_mark_eV": -3.8, "upper_mark_eV": -1.7}, "Al 3p": {"electrons_per_atom": 2.4, "centre_eV": -2.67, "lower_mark_eV": -5.7, "upper_mark_eV": -0.9}}, "states_at_the_fermi_level_per_eV_per_atom": 0.43, "mean_states_per_eV_per_atom_in_ranges_from_the_fermi_level": {"−1.5 to 0 eV": 0.5, "−0.3 to 0 eV": 0.44, "0 to 0.3 eV": 0.4, "0 to 1.5 eV": 0.98}, "shares_at_the_fermi_level_percent": {"Sc 3d": 61, "Al 3p": 13, "Rh 4d": 13, "the rest": 13}, "states_at_the_fermi_level_per_eV_per_atom_of_its_element": {"Sc 3d": 0.53, "Rh 4d": 0.54, "Al 3p": 0.14}}, "structure": {"cell": {"a": 3.342, "c": 16.707}, "sites": [["Sc", "1a", 0, 0, 0], ["Sc", "2g", 0, 0, 0.205], ["Sc", "2g", 0, 0, 0.4097], ["Rh", "1d", 0.5, 0.5, 0.5], ["Al", "2h", 0.5, 0.5, 0.1025], ["Al", "2h", 0.5, 0.5, 0.3076]], "relaxed_in": "r²SCAN", "starting_structure": "a calculated one from the Alexandria database"}, "ground_state": {"method": "r²SCAN", "program": "our DFT code", "energy_above_hull_meV_per_atom": 26, "magnetic_order": "none"}, "notes_on_the_results": {"notes": ["Within 1.5 eV of the Fermi level the density of states, per eV and atom and averaged over about 0.1 eV, is highest (1.51) at +1.15 eV. Within 1.5 eV of the Fermi level it is lowest (0.38) at +0.20 eV."]}, "run_times": {"this_property": ["Our DFT code, r²SCAN single point with density of states (10 atoms, 363 k-points, 1,600-point k-mesh for the density of states): 13 s on 16 vCPUs (AMD EPYC)."]}}